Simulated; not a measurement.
{"formula": "C7H13CoN6", "space_group": "P2_1/m", "property": "electric field gradients and quadrupole couplings", "method": {"name": "r²SCAN+rVV10", "program": "dft", "known_error": "In our tests on 74 crystals, 83 quadrupole couplings of various elements lay typically 10% from the measured ones, and within 25% four times in five, though small ones can be far off."}, "notes": ["The gradients are for atoms at rest. Vzz is the tensor's principal value of largest size. A coupling is the size of eQVzz/h, for the isotope's tabulated quadrupole moment Q (Stone, IAEA, INDC(NDS)-0833, 2021). A site's number counts its element's sites in the structure's order.", "Our tests had no ²H, and no ¹⁴N in a molecule. Where water or a CH₃, NH₃ or NH₄ group turns, a measured coupling is an average, and can be far smaller.", "The remaining notes are on the crystal's structure and ground state.", "In a crystal of molecules, the gap in r²SCAN+rVV10 was typically 35 to 45% narrower than by G₀W₀ in our tests."], "caution": "Some of these results are doubtful; see the notes after them.", "structure": {"cell": {"a": 6.448, "b": 12.319, "c": 7.22, "beta": 115.86}, "sites": [["Co", "2e", 0.1411, 0.25, 0.4876], ["C", "2e", 0.338, 0.25, 0.7652], ["C", "4f", -0.0159, 0.6478, 0.8974], ["C", "4f", 0.0513, 0.6493, 0.4784], ["C", "4f", 0.2673, 0.1186, 0.2229], ["N", "2e", 0.4747, 0.25, 0.9363], ["N", "2e", 0.9646, 0.25, 0.1843], ["N", "4f", 0.1793, 0.5907, 0.4545], ["N", "4f", 0.3275, 0.1333, 0.4441], ["H", "2e", 0.7895, 0.25, 0.1368], ["H", "4f", 0.0324, 0.6553, 0.0622], ["H", "4f", 0.0913, 0.5852, 0.8752], ["H", "4f", 0.2887, 0.0619, 0.4947], ["H", "4f", 0.2968, 0.0343, 0.1933], ["H", "4f", 0.3782, 0.1694, 0.1813], ["H", "4f", 0.5021, 0.1424, 0.5223]], "relaxed_in": "r²SCAN+rVV10", "starting_structure": "a measured one from the Crystallography Open Database"}, "values": {"sites": {"Co": {"Vzz_1e21_V_per_m2": 1.2, "asymmetry": 0.66, "Vzz_axis": "at 49° to its shortest bond (to C)", "isotope": "59Co", "quadrupole_coupling_size_MHz": 12.2, "highest_NQR_line_MHz": 2.5}, "C1": {"Vzz_1e21_V_per_m2": -5.49, "asymmetry": 0.01}, "C2": {"Vzz_1e21_V_per_m2": 3.03, "asymmetry": 0.24}, "C3": {"Vzz_1e21_V_per_m2": -5.6, "asymmetry": 0.04}, "C4": {"Vzz_1e21_V_per_m2": 3.0, "asymmetry": 0.39}, "N1": {"Vzz_1e21_V_per_m2": -6.96, "asymmetry": 0.01, "isotope": "14N", "quadrupole_coupling_size_MHz": 3.44, "highest_NQR_line_MHz": 2.59}, "N2": {"Vzz_1e21_V_per_m2": -4.76, "asymmetry": 0.75, "isotope": "14N", "quadrupole_coupling_size_MHz": 2.35, "highest_NQR_line_MHz": 2.21}, "N3": {"Vzz_1e21_V_per_m2": -6.86, "asymmetry": 0.05, "isotope": "14N", "quadrupole_coupling_size_MHz": 3.39, "highest_NQR_line_MHz": 2.58}, "N4": {"Vzz_1e21_V_per_m2": -3.92, "asymmetry": 0.83, "isotope": "14N", "quadrupole_coupling_size_MHz": 1.94, "highest_NQR_line_MHz": 1.86}, "H1": {"Vzz_1e21_V_per_m2": 2.83, "asymmetry": 0.12, "isotope": "2H", "quadrupole_coupling_size_MHz": 0.196, "highest_NQR_line_MHz": 0.153}, "H2": {"Vzz_1e21_V_per_m2": 2.62, "asymmetry": 0.06, "isotope": "2H", "quadrupole_coupling_size_MHz": 0.181, "highest_NQR_line_MHz": 0.139}, "H3": {"Vzz_1e21_V_per_m2": 2.67, "asymmetry": 0.07, "isotope": "2H", "quadrupole_coupling_size_MHz": 0.184, "highest_NQR_line_MHz": 0.141}, "H4": {"Vzz_1e21_V_per_m2": 3.01, "asymmetry": 0.07, "isotope": "2H", "quadrupole_coupling_size_MHz": 0.208, "highest_NQR_line_MHz": 0.16}, "H5": {"Vzz_1e21_V_per_m2": 2.71, "asymmetry": 0.06, "isotope": "2H", "quadrupole_coupling_size_MHz": 0.187, "highest_NQR_line_MHz": 0.143}, "H6": {"Vzz_1e21_V_per_m2": 2.68, "asymmetry": 0.05, "isotope": "2H", "quadrupole_coupling_size_MHz": 0.185, "highest_NQR_line_MHz": 0.141}, "H7": {"Vzz_1e21_V_per_m2": 3.22, "asymmetry": 0.08, "isotope": "2H", "quadrupole_coupling_size_MHz": 0.223, "highest_NQR_line_MHz": 0.171}}}, "ground_state": {"method": "r²SCAN+rVV10", "program": "dft", "energy_above_hull_meV_per_atom": 139, "magnetic_order": "none"}, "notes_on_the_results": {"notes": ["By Löwdin's projections, Co's d orbitals hold 7.55 electrons, and dxy + dx²−y² − (dxz + dyz)/2 − dz² is +0.04, with z along the axis of Vzz. These counts move charge from anions to cations, so they compare only between sites with like neighbours, and to about 0.03 electron. A positive imbalance makes Vzz more positive, but uneven p orbitals, which aren't counted, often outweigh it.", "Where the asymmetry is near 1, Vzz's sign and axis say little.", "The remaining notes are on the crystal's structure and ground state.", "Its volume ends 5% smaller than in the measured structure from which it began. The calculation leaves out thermal and zero-point expansion."]}, "run_times": {"this_property": ["r²SCAN+rVV10 single point with electric field gradients (54 atoms, 90 k-points): 11 s on 16 vCPUs (AMD EPYC).", "r²SCAN+rVV10 single point (54 atoms, 90 k-points): 18 s on 16 vCPUs (AMD EPYC).", "Together these used 7.7 vCPU-minutes."]}}